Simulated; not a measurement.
{"step": "CH3OH* → CH3* + OH*", "covered_by": "acac*, 4 in the cell, or 2.5 a nm²", "abbreviations": {"acac": "acetylacetonate, C5H7O2"}, "face": "Ru(0001)", "about": "Part of a network of reactions for the thermal atomic layer deposition of Ru on itself. The slab was cut from the crystal at rev-vdW-DF2's lattice (a = 2.711, c = 4.276 Å), and is 6.4 Å thick, with its lowest 50% of atoms held. In rev-vdW-DF2's tests of this slab with Cl, CO and an adatom, a finer k-mesh than the energies' moved an energy of adsorption by up to 0.01 eV (0.5%), a wider cell (where the site was the same) by 0.01 eV (0.6%), and more held layers by 0.07 eV (3.3%), where the percentages are of those energies' mean size.", "method": "Plane-wave PAW DFT in our DFT code. rev-vdW-DF2 made the structures and vibrations, from starts that learned potentials proposed, and r²SCAN+rVV10, optB88-vdW and RPBE are single points on those structures. optB88-vdW is close kin to rev-vdW-DF2, so their agreement shows little. RPBE has no dispersion, so it binds large fragments too weakly, to the slab and to each other. A star marks what is adsorbed. Energies are electronic, with no zero-point energy unless they say so. PET-MAD ran with D3 dispersion. The slab is Ru100, with its lowest 50 atoms held, in a cell of 1.59 nm² by 25 Å, with a dipole correction. Its k-mesh is 2×2 shifted for structures and 3×3 shifted for energies, which are extrapolated from a Gaussian smearing of 0.2 eV. Each energy had a search for lower electronic states. rev-vdW-DF2's also tested for a magnet, and the other methods have spin only where it found one. In a bond or a structure the slab's atoms are marked (s) and the layer's (l), and z is from the slab's highest atom under the layer alone. Atoms count as bonded within 1.22 times the sum of their covalent radii plus 0.1 Å, and hollows of different stacking aren't told apart. Wavenumbers are with the slab held still, so by the reduced mass the stretch of a bond to one of its atoms is too low, by up to about half where that atom is much the lighter. The layer is held still too, so the stretch of a heavy atom's bond to one of its light atoms can be several times too low. The layer's copies are spectators, and whatever the equation names is added to them. Every structure has that same count, which stay whole on the slab but are arranged anew, and its energy is taken against the layer alone, as its own search arranged it, which needn't be the lowest way. What is added can squeeze the spectators into the rest of a small cell, which can cost more than on a wide face at this coverage. Only a metal atom that is added, bare or in a complex, may bond to spectators, and not if one of its ligands is their like. Any other bond to one counts as another species, and so as another step. Whether such a layer would form, or last at a process's temperature, isn't tested here. Each reactant and product is at its lowest found, in a cell of its own with the whole layer.", "the_layer_alone_in_rev-vdW-DF2": {"copies_by_their_bonds": {"C to 1 Ru (×2); O to 1 Ru (×2)": 2, "C to 1 Ru (×3); O to 1 Ru; O to 2 Ru": 1, "C to 1 Ru; H to 1 Ru (×2); O to 1 Ru (×2)": 1}}, "search": "The learned potential PET-MAD began 18 scans and 40 guesses with the bonds half made, tried tops in 112 further arrangements of the spectators, and refined the lowest. DFT tried 2 of its lowest paths, and a lower one may exist. Moves between sites, of the spectators too, are taken to be faster than the step.", "known_errors": ["Against 15 barriers of small molecules on Ru, Rh, Ir and NiAl, derived from measurements (three are those of functionals that match molecular beams, one of them RPBE), the mean absolute error was 0.41 eV (46% of the mean size) in rev-vdW-DF2, 0.50 (55%) in r²SCAN+rVV10, 0.35 (39%) in optB88-vdW and 0.16 (18%) in RPBE. On average rev-vdW-DF2 put the 7 from the gas 0.56 eV (77%) too low, the 5 splittings on the surface 0.29 eV (31%) too low and the 3 recombinations 0.28 eV (22%) too high. In rev-vdW-DF2, 29 differences between them of over 0.2 eV (0.87 on average) were 58% off, and 86% had the right sign. So rev-vdW-DF2 missed our pass mark (0.2 eV and 25%, with differences under 50% off and 85% right in sign). RPBE met it. Trends between faces are barely tested. No measured case had a halogen, a precursor or a large ligand, or was on Mo or a silicide.", "That check is of clean faces. Among spectators only two values were checked, water's binding among O on Ru and CO's barrier to burning among O on Rh (with 0.44 of a layer, against the measured 0.5), and the mean absolute error was 0.18 eV (20% of the mean size) in rev-vdW-DF2, 0.33 (37%) in r²SCAN+rVV10, 0.18 (21%) in optB88-vdW and 0.27 (30%) in RPBE. These are too few for a pass.", "A lower arrangement may exist. A fragment that is no step's reactant has seldom had such a start.", "Of 161 random states and tops on covered faces, a search twice as long from another seed found one lower by over 0.1 eV for 29 (18%), by 1.12 eV at most, and only a higher one for 25. It found one for 1 of the 2 that had none.", "In 14 random cases with no spin in the narrower cells, VASP's r²SCAN+rVV10 gave the saddles' heights over their two ends within 0.008 eV of this program's on average (1.0% of their mean size), and 0.04 eV at worst."], "outcome": "The top is a saddle that was converged on DFT's forces, with a negative curvature along its mode. DFT relaxations from its two sides gave the structures before and after it. Those could stop at 0.05 eV/Å, so either may be a shelf and no true minimum.", "top_above_the_reactants_eV": {"covered": {"rev-vdW-DF2": 1.74, "r²SCAN+rVV10": 1.6, "optB88-vdW": 1.53, "RPBE": 1.08, "range": "0.66 eV, 44% of their mean size (0.21 eV without RPBE)"}, "clean": {"rev-vdW-DF2": 1.68, "r²SCAN+rVV10": 1.83, "optB88-vdW": 1.67, "RPBE": 1.82}}, "top_above_the_free_molecule_eV": {"covered": {"rev-vdW-DF2": 0.9, "r²SCAN+rVV10": 0.6, "optB88-vdW": 0.64, "RPBE": 1.58, "range": "0.98 eV, 105% of their mean size (0.30 eV without RPBE)", "signs": "agree"}, "clean": {"rev-vdW-DF2": 0.92, "r²SCAN+rVV10": 0.91, "optB88-vdW": 0.88, "RPBE": 1.7}}, "top_above_the_products_eV": {"covered": {"rev-vdW-DF2": 2.73, "r²SCAN+rVV10": 2.86, "optB88-vdW": 2.42, "RPBE": 1.9, "range": "0.96 eV, 39% of their mean size (0.44 eV without RPBE)"}, "clean": {"rev-vdW-DF2": 2.64, "r²SCAN+rVV10": 2.95, "optB88-vdW": 2.5, "RPBE": 2.38}}, "reaction_energy_eV": {"covered": {"rev-vdW-DF2": -0.99, "r²SCAN+rVV10": -1.26, "optB88-vdW": -0.89, "RPBE": -0.82, "range": "0.44 eV, 44% of their mean size (0.37 eV without RPBE)", "signs": "agree"}, "clean": {"rev-vdW-DF2": -0.96, "r²SCAN+rVV10": -1.12, "optB88-vdW": -0.83, "RPBE": -0.56}}, "rates": {"about": "By transition-state theory, at kT/h over the highest in free energy of the top and the two sides, with no tunnelling, diffusion or count of equivalent paths. Where two fragments meet, a constant is per site, and is to be multiplied by both coverages. The adsorbate's atoms vibrate harmonically on a rigid slab, with imaginary modes and those under 50 cm⁻¹ raised to that, which understates the entropy of what is loosely bound. They leave out the layer's own vibrations and the entropy of its arrangements.", "°C": [200, 300, 400], "forward": {"rev-vdW-DF2_zero_point_change_to_the_top_eV": -0.18, "rev-vdW-DF2_prefactor_over_the_top_at_300_°C_per_s": "4.5e+13", "log10_rate_constant_per_s": {"rev-vdW-DF2": [-3.1, 0.0, 2.1], "r²SCAN+rVV10": [-1.6, 1.2, 3.1], "optB88-vdW": [-0.8, 1.8, 3.7], "RPBE": [3.9, 5.7, 7.0], "range": [7.0, 5.7, 4.9], "range_without_RPBE": [2.3, 1.8, 1.6]}}, "backward": {"rev-vdW-DF2_zero_point_change_to_the_top_eV": -0.02, "rev-vdW-DF2_prefactor_over_the_top_at_300_°C_per_s": "1.6e+14", "log10_rate_constant_per_s": {"rev-vdW-DF2": [-14.8, -9.6, -6.0], "r²SCAN+rVV10": [-16.2, -10.8, -7.0], "optB88-vdW": [-11.4, -6.9, -3.7], "RPBE": [-6.0, -2.4, 0.2], "range": [10.2, 8.4, 7.2], "range_without_RPBE": [4.8, 3.9, 3.3]}}, "from_the_gas": {"about": "Of an ideal gas that is trapped at every collision, and then either leaves or takes this step, on 15 sites a nm². It assumes a free way to where the path begins, which may be a ready hole in the layer, so the real chance may be orders of magnitude lower.", "collisions_per_site_and_s_at_10_Pa": [14000.0, 13000.0, 12000.0], "log10_chance_per_collision_if_the_way_in_is_free": {"rev-vdW-DF2": [-11.9, -10.2, -9.0], "r²SCAN+rVV10": [-8.6, -7.5, -6.7], "optB88-vdW": [-9.1, -7.9, -7.0], "RPBE": [-19.1, -16.2, -14.1], "range": [10.5, 8.7, 7.4], "range_without_RPBE": [3.3, 2.7, 2.3]}}}, "in_rev-vdW-DF2": {"apart": {"CH3OH*": "O to 1 Ru", "CH3*": "C to 3 Ru", "OH*": "O to 2 Ru"}, "along_the_path": {"before": {"eV_against_the_top_on_the_structures_mesh": -1.46, "parting_C1–O5_Å": 1.43, "bonded": "O to 1 Ru"}, "top": {"eV_against_the_top_on_the_structures_mesh": 0.0, "parting_C1–O5_Å": 2.2, "bonded": "O to 2 Ru"}, "after": {"eV_against_the_top_on_the_structures_mesh": -0.28, "parting_C1–O5_Å": 3.22, "bonded": "O to 2 Ru"}}, "at_the_top": {"bonds_to_the_slab_Å": {"O5–Ru(s)": [2.15, 2.24]}, "own_bonds_Å": {"C1–H2": 1.09, "C1–H3": 1.09, "C1–H4": 1.09, "O5–H6": 1.0}, "bader_charge_e": -0.36, "bader_charges_e": {"C1": -0.03, "H2": 0.03, "H3": 0.04, "H4": 0.03, "O5": -1.01, "H6": 0.59}, "work_function_eV": {"the_layer_alone": 3.63, "with_it": 3.45}, "moment_of_the_cell_μB": 0.74, "wavenumbers_cm-1": "352i 64 86 126 172 246 329 460 484 719 895 1015 1349 1363 3015 3139 3184 3190", "to_the_nearest_spectators_Å": ["H6–O(l) 1.71", "H3–H(l) 2.37", "H3–H(l) 2.45"], "structure_Å": "C1 0.00 0.00 3.46; H2 -0.48 0.76 4.08; H3 0.94 0.23 2.95; H4 -0.25 -1.05 3.62; O5 -1.22 0.25 1.64; H6 -2.00 -0.25 2.01; Ru(s) -0.68 -0.86 -0.12; Ru(s) -2.02 1.40 -0.10; O(l) -3.46 -1.15 1.96; H(l) 1.09 2.58 2.70; H(l) 2.94 1.40 2.16"}}, "notes": ["Some of the clean face's values are from a cell of another width.", "In RPBE the reactant lies above the free molecule at this structure, so barriers and rates from that state mean little there."], "doubts": ["Some of these results are doubtful; see the notes after them."], "notes_on_the_results": {"doubts": ["Past the top one product has yet to bond to the surface. DFT didn't follow the rest of the way, so the barrier may be too low."]}, "run_times": ["a search for a fragment's layers with the learned potential PET-MAD (226 atoms): 8,138 s on 16 vCPUs (AMD EPYC).", "anneals by molecular dynamics, and relaxations with a learned potential, and not DFT (156 atoms): 108 s on one shared H100.", "relaxations with a learned potential, and not DFT (156 atoms): 3 s on one shared H100.", "rev-vdW-DF2 relaxation of a slab in our DFT code, 4 runs (156 atoms): 301 to 1,219 s each on 16 vCPUs (AMD EPYC).", "a run of our DFT code that needed more memory (156 atoms): 382 s on 16 vCPUs (AMD EPYC).", "rev-vdW-DF2 single point on a slab in our DFT code, with a search for lower electronic states, 2 runs (156 to 162 atoms): 546 to 948 s each on 32 vCPUs (AMD EPYC, Intel Xeon).", "a search for a fragment's poses with the learned potential PET-MAD (106 atoms): 218 s on 16 vCPUs (AMD EPYC).", "a search for a step's saddles with the learned potential PET-MAD, 2 runs (106 to 162 atoms): 5,540 to 7,180 s each on 16 vCPUs (AMD EPYC, Intel Xeon).", "a search for a fragment's poses among spectators with the learned potential PET-MAD (162 atoms): 1,416 s on 16 vCPUs (AMD EPYC).", "rev-vdW-DF2 search for a saddle and its ends in our DFT code, with the learned potential PET-MAD choosing the steps, 2 runs (162 atoms): 3,211 to 3,321 s each on 16 vCPUs (AMD EPYC, Intel Xeon).", "rev-vdW-DF2 single point on a slab in our DFT code, with a search for lower electronic states, 3 runs (156 to 162 atoms): 96 to 3,662 s each on 16 vCPUs (AMD EPYC, Intel Xeon).", "r²SCAN+rVV10 single point on a slab in our DFT code, with a search for lower electronic states (156 atoms): 575 s on 16 vCPUs (AMD EPYC).", "optB88-vdW single point on a slab in our DFT code, with a search for lower electronic states (156 atoms): 174 s on 16 vCPUs (AMD EPYC).", "RPBE single point on a slab in our DFT code, with a search for lower electronic states (156 atoms): 143 s on 16 vCPUs (AMD EPYC).", "r²SCAN+rVV10 single point on a slab in our DFT code, with a search for lower electronic states, 2 runs (162 atoms): 526 to 548 s each on 32 vCPUs (AMD EPYC).", "optB88-vdW single point on a slab in our DFT code, with a search for lower electronic states, 2 runs (162 atoms): 331 to 441 s each on 32 vCPUs (AMD EPYC, Intel Xeon).", "RPBE single point on a slab in our DFT code, with a search for lower electronic states, 2 runs (162 atoms): 362 to 380 s each on 32 vCPUs (AMD EPYC, Intel Xeon).", "rev-vdW-DF2 force constants of an adsorbate by finite differences in our DFT code, 2 runs (162 atoms): 1,207 to 8,287 s each on 16 vCPUs (AMD EPYC, Intel Xeon)."]}